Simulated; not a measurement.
{"material": "amorphous SiO₂/largely crystalline HfO₂ with an oxide layer of 50% Ac and 50% Zr", "family": "dipole layers between amorphous silica and largely crystalline hafnia", "design": {"dopant": "Zr", "codopant": "Ac", "share": 50}, "added_cations_1e14_per_cm2": {"Ac": 3.63, "Zr": 3.63}, "method": "Learned potentials made this structure. NEP89 quenched the two films, and PET-MAD relaxed them, and then, with every mass set to 25 u, melted the middle of the stack at 5000 K, held it at 3200 K for 4.5 ps, cooled it to 1400 K in 9 ps and then to 100 K, and relaxed it. r²SCAN at 500 eV (PAW, Γ point, dipole correction) then relaxed it for up to 12 steps, towards 0.12 eV/Å. Atoms tagged 0 stayed where the potentials put them, and those tagged 2 moved as one body. The undoped stacks' and crystalline oxides' values were calculated beforehand in the DFT code, with the same PAW files. A threshold shift is the vacuum step of a blank, which is the same stack with a layer of HfO₂, less this stack's.", "check_against_measurements": "This method missed its check: for six elements, differences between mean shifts were 0.32 V off, where 0.25 was allowed and predicting no change gives 0.44. That supports a large change's direction, and not its size. The other quantities are unchecked. No measured shift was compared for Ac. No measured shift was compared for Zr.", "limits": "There is no silicon channel, gate metal or fixed charge, and the layer was put at the interface by hand. The potentials have no explicit long-range electrostatics. PET-MAD's energies favour large dipoles more than r²SCAN's do, so it probably exaggerates differences between layers. The slab's free faces can set its gap. The melt's height is fixed by an assumed volume for each oxide, which the added thickness mostly repeats.", "note": "This is one small glass. Its step scatters from glass to glass by 0.6 to 1.2 V, depending on the layer, so only the mean of many is a prediction. A state's shares are as the DFT code divides it among the atoms, and another division would give other shares.", "zero_of_the_shifts": "The blank only adds HfO₂ to HfO₂, which should shift nothing, yet its vacuum step lies 0.26 ± 0.05 V from that of the stack with no layer, for an unknown cause. So the zero of these shifts is unsure by about that much, and those from the blank were mostly more negative than the measured ones.", "threshold_shift_of_all_cells_V": {"mean": -0.488, "standard_error": 0.071, "cells": 126, "mean_from_the_stack_with_no_layer": -0.225}, "r2SCAN": {"vacuum_step_hafnia_less_silica_eV": -0.695, "slab_gap_eV": 4.252, "highest_filled_state_shares": {"Si": 0.0, "O": 0.95, "Hf": 0.02, "Ac": 0.0, "Zr": 0.02}, "lowest_empty_state_shares": {"Si": 0.0, "O": 0.39, "Hf": 0.61, "Ac": 0.0, "Zr": 0.0}, "threshold_shift_V": -1.137, "largest_force_left_eV_per_angstrom": 0.141, "dopants": {"Ac": {"effective_coordination_number": 6.06, "oxygen_bond_angstrom": 2.555, "share_of_its_oxygens_on_Si": 0.4, "share_of_its_oxygens_on_Hf": 0.35}, "Zr": {"effective_coordination_number": 4.94, "oxygen_bond_angstrom": 2.065, "share_of_its_oxygens_on_Si": 0.33, "share_of_its_oxygens_on_Hf": 0.33}}, "Si_O_Si_bridges": 42, "oxygens_on_one_Si": 12, "O_O_bonds": 0}, "structure_from_the_learned_potentials": {"cell_angstrom": [10.5, 10.5, 30.0], "elements": "Si O O O O Si O Si O O O O O O O O Si O O O O Si Si O Si Si Si Si O O O O O O O O O Si O O O Si Si O O O Si O Si Si Si Si O O Si O O O O O O O Si Si O O Si Si O Si O O Hf O O O Hf O O Hf O Hf Hf Hf O O O Hf Hf Hf O O O O O O O O O O O Hf O Hf Hf O O O Hf Hf O Hf O Hf O O O O O Hf Hf O O O O O Hf O O O O Hf Hf O Hf O O O O O O O Hf Hf O Ac O O O O Zr Ac O O Zr Zr O O O Ac Ac Zr O O O O", "tags": "1111100110011010000000000111011101111111110010011001101101101011000000012121111111212112121212121221222211211111112122222122211122122111222212221111111111111111111111", "positions_angstrom": [[2.49, 9.451, 11.163], [6.668, 4.01, 11.728], [10.023, 10.442, 12.49], [2.162, 7.945, 10.656], [5.896, 1.918, 13.124], [8.188, 0.898, 7.09], [1.486, 5.811, 5.441], [7.163, 2.765, 12.64], [0.416, 6.598, 12.269], [5.612, 6.841, 7.437], [10.018, 4.666, 8.7], [9.084, 3.946, 10.774], [1.086, 0.711, 14.512], [2.063, 1.444, 8.061], [8.796, 9.105, 10.638], [3.98, 1.221, 6.112], [5.26, 0.381, 6.683], [0.76, 6.857, 7.756], [5.217, 0.581, 8.284], [10.128, 4.132, 6.194], [8.543, 2.496, 7.416], [6.962, 6.324, 8.236], [1.515, 7.2, 6.35], [6.756, 0.891, 6.278], [4.861, 9.972, 9.392], [1.729, 6.517, 11.315], [9.618, 2.426, 11.07], [10.45, 1.147, 13.477], [9.312, 0.175, 6.116], [8.19, 1.853, 11.724], [8.324, 6.053, 12.055], [1.739, 5.69, 14.852], [3.102, 7.544, 6.564], [2.604, 9.323, 12.748], [7.805, 3.479, 13.983], [3.999, 10.109, 10.767], [6.268, 9.419, 10.016], [4.635, 1.89, 14.154], [1.565, 10.448, 10.297], [10.312, 1.671, 9.746], [6.964, 5.558, 9.715], [8.631, 2.845, 15.228], [1.259, 4.335, 6.154], [4.125, 8.691, 8.699], [1.476, 5.565, 10.052], [7.865, 5.227, 7.37], [2.407, 1.551, 6.431], [7.291, 9.929, 12.67], [9.488, 6.658, 13.045], [0.943, 5.465, 8.577], [9.067, 4.085, 7.449], [7.768, 9.156, 9.402], [10.005, 3.535, 15.72], [0.387, 9.993, 7.98], [8.743, 9.49, 12.234], [9.138, 8.229, 13.177], [1.448, 0.438, 5.735], [0.131, 2.382, 12.383], [4.421, 0.292, 14.368], [7.754, 7.709, 8.669], [3.552, 2.984, 13.709], [8.077, 10.421, 8.435], [7.788, 4.936, 10.999], [4.402, 3.475, 16.74], [0.643, 8.482, 5.797], [5.111, 9.277, 6.358], [0.287, 9.986, 6.357], [4.492, 8.036, 7.242], [2.027, 2.975, 5.697], [0.948, 0.635, 8.981], [1.867, 4.512, 7.657], [5.491, 3.613, 17.947], [8.482, 9.833, 23.021], [10.109, 9.044, 15.933], [4.601, 9.826, 24.507], [3.545, 9.822, 20.86], [9.996, 1.292, 20.474], [6.037, 2.897, 20.363], [6.143, 9.896, 20.732], [2.264, 6.584, 19.146], [6.778, 7.934, 14.816], [4.942, 8.095, 20.432], [0.647, 1.072, 24.118], [2.449, 9.908, 18.996], [7.367, 1.084, 22.737], [8.702, 6.286, 20.821], [8.809, 8.136, 18.932], [5.899, 1.079, 24.131], [7.573, 6.46, 18.833], [3.239, 6.318, 23.026], [3.635, 8.154, 18.843], [1.792, 9.82, 24.545], [6.3, 8.215, 18.939], [4.602, 6.321, 24.508], [3.576, 6.454, 20.923], [1.794, 6.317, 24.545], [0.75, 2.938, 20.636], [7.047, 6.333, 24.559], [1.797, 2.818, 24.544], [8.266, 4.483, 18.918], [4.652, 4.577, 22.543], [0.65, 8.07, 24.122], [4.648, 1.074, 22.546], [0.649, 4.57, 24.121], [2.201, 2.899, 19.101], [3.672, 1.07, 18.89], [4.604, 2.829, 24.5], [5.99, 6.059, 20.1], [7.278, 2.732, 18.584], [10.005, 7.887, 20.496], [0.677, 6.141, 20.327], [4.981, 1.099, 20.444], [7.819, 2.471, 16.582], [9.938, 4.478, 20.221], [9.894, 1.084, 22.534], [3.478, 2.773, 20.845], [9.899, 8.078, 22.538], [4.652, 8.069, 22.549], [9.852, 9.833, 24.492], [5.898, 4.58, 24.133], [8.485, 6.333, 23.026], [3.195, 4.726, 19.133], [7.37, 8.081, 22.741], [7.047, 2.831, 24.553], [7.044, 9.831, 24.55], [9.045, 9.862, 20.815], [4.754, 4.526, 20.434], [1.018, 0.937, 19.095], [2.121, 1.07, 22.73], [9.853, 6.328, 24.5], [8.718, 2.806, 20.856], [8.483, 2.834, 23.022], [3.238, 9.82, 23.028], [2.257, 10.017, 17.011], [7.563, 9.817, 19.143], [2.924, 2.943, 17.149], [9.896, 4.581, 22.537], [2.125, 8.068, 22.736], [7.369, 4.586, 22.742], [2.121, 4.569, 22.731], [9.331, 6.391, 17.203], [9.855, 2.829, 24.494], [5.9, 8.077, 24.135], [3.237, 2.821, 23.023], [4.168, 8.33, 15.803], [5.32, 8.888, 12.968], [9.175, 1.423, 14.541], [6.847, 6.476, 16.986], [4.769, 6.424, 13.807], [9.532, 6.269, 14.622], [0.289, 5.342, 16.392], [1.805, 8.623, 14.982], [7.548, 9.568, 17.037], [5.042, 2.303, 15.727], [8.443, 7.918, 16.038], [5.333, 6.754, 15.7], [0.565, 4.098, 18.395], [1.141, 8.532, 19.609], [1.65, 6.6, 17.306], [10.452, 0.766, 16.732], [5.036, 10.4, 16.737], [3.288, 4.999, 13.888], [2.892, 5.818, 12.131], [8.799, 1.138, 18.817], [4.349, 4.86, 15.88], [6.241, 0.897, 18.691]]}, "structure_after_r2SCAN": {"cell_angstrom": [10.5, 10.5, 30.0], "elements": "Si O O O O Si O Si O O O O O O O O Si O O O O Si Si O Si Si Si Si O O O O O O O O O Si O O O Si Si O O O Si O Si Si Si Si O O Si O O O O O O O Si Si O O Si Si O Si O O Hf O O O Hf O O Hf O Hf Hf Hf O O O Hf Hf Hf O O O O O O O O O O O Hf O Hf Hf O O O Hf Hf O Hf O Hf O O O O O Hf Hf O O O O O Hf O O O O Hf Hf O Hf O O O O O O O Hf Hf O Ac O O O O Zr Ac O O Zr Zr O O O Ac Ac Zr O O O O", "tags": "1111100110011010000000000111011101111111110010011001101101101011000000012121111111212112121212121221222211211111112122222122211122122111222212221111111111111111111111", "positions_angstrom": [[2.508, 9.449, 11.126], [6.704, 4.014, 11.712], [10.131, 10.451, 12.437], [2.206, 7.951, 10.57], [6.006, 1.936, 13.128], [8.188, 0.898, 7.09], [1.486, 5.811, 5.441], [7.257, 2.773, 12.614], [0.447, 6.674, 12.166], [5.612, 6.841, 7.437], [10.018, 4.666, 8.7], [9.105, 3.961, 10.738], [1.302, 0.777, 14.374], [2.063, 1.444, 8.061], [8.823, 9.124, 10.621], [3.98, 1.221, 6.112], [5.26, 0.381, 6.683], [0.76, 6.857, 7.756], [5.217, 0.581, 8.284], [10.128, 4.132, 6.194], [8.543, 2.496, 7.416], [6.962, 6.324, 8.236], [1.515, 7.2, 6.35], [6.756, 0.891, 6.278], [4.861, 9.972, 9.392], [1.791, 6.539, 11.273], [9.662, 2.445, 11.017], [10.635, 1.173, 13.382], [9.312, 0.175, 6.116], [8.25, 1.864, 11.658], [8.343, 6.127, 11.9], [1.961, 5.664, 14.845], [3.102, 7.544, 6.564], [2.707, 9.257, 12.682], [7.988, 3.523, 13.881], [3.993, 10.172, 10.726], [6.27, 9.404, 10.015], [4.731, 1.84, 14.144], [1.558, 10.445, 10.291], [10.319, 1.684, 9.681], [6.93, 5.541, 9.687], [8.878, 2.937, 15.113], [1.259, 4.335, 6.154], [4.125, 8.691, 8.699], [1.512, 5.558, 10.034], [7.865, 5.227, 7.37], [2.407, 1.551, 6.431], [7.384, 10.06, 12.652], [9.509, 6.695, 12.902], [0.943, 5.465, 8.577], [9.067, 4.085, 7.449], [7.783, 9.157, 9.404], [10.222, 3.669, 15.593], [0.387, 9.993, 7.98], [8.807, 9.566, 12.21], [9.1, 8.249, 13.129], [1.448, 0.438, 5.735], [0.233, 2.4, 12.264], [4.549, 0.23, 14.289], [7.754, 7.709, 8.669], [3.672, 2.97, 13.71], [8.077, 10.421, 8.435], [7.798, 4.933, 10.948], [4.698, 3.505, 16.621], [0.643, 8.482, 5.797], [5.111, 9.277, 6.358], [0.287, 9.986, 6.357], [4.492, 8.036, 7.242], [2.027, 2.975, 5.697], [0.948, 0.635, 8.981], [1.867, 4.512, 7.657], [5.789, 3.728, 17.814], [8.972, 10.017, 22.904], [10.456, 8.954, 15.605], [5.091, 10.01, 24.39], [4.018, 10.026, 20.743], [10.414, 1.485, 20.356], [6.442, 3.057, 20.218], [6.614, 10.041, 20.632], [2.687, 6.787, 19.06], [6.88, 8.27, 14.881], [5.39, 8.282, 20.274], [1.137, 1.255, 24.001], [2.847, 10.102, 18.821], [7.857, 1.268, 22.621], [9.134, 6.43, 20.72], [9.211, 8.275, 18.888], [6.389, 1.263, 24.014], [7.99, 6.622, 18.634], [3.729, 6.501, 22.91], [4.046, 8.347, 18.758], [2.282, 10.003, 24.428], [6.695, 8.459, 18.69], [5.091, 6.504, 24.392], [4.037, 6.635, 20.817], [2.284, 6.5, 24.429], [1.172, 3.135, 20.518], [7.537, 6.516, 24.442], [2.286, 3.001, 24.428], [8.623, 4.627, 18.794], [5.141, 4.76, 22.426], [1.14, 8.253, 24.005], [5.138, 1.258, 22.429], [1.138, 4.753, 24.004], [2.615, 3.02, 19.019], [4.008, 1.294, 18.782], [5.094, 3.012, 24.383], [6.391, 6.26, 19.89], [7.597, 2.882, 18.431], [10.453, 8.041, 20.393], [1.091, 6.3, 20.197], [5.38, 1.242, 20.298], [8.051, 2.551, 16.452], [10.31, 4.656, 20.124], [10.384, 1.267, 22.417], [3.925, 2.948, 20.745], [10.389, 8.262, 22.421], [5.142, 8.252, 22.432], [10.342, 10.016, 24.375], [6.388, 4.763, 24.016], [8.975, 6.516, 22.91], [3.562, 4.894, 19.07], [7.86, 8.264, 22.624], [7.537, 3.014, 24.436], [7.534, 10.014, 24.434], [9.497, 10.045, 20.711], [5.167, 4.708, 20.299], [1.388, 1.092, 19.001], [2.611, 1.253, 22.613], [10.343, 6.511, 24.383], [9.16, 3.008, 20.794], [8.973, 3.017, 22.906], [3.727, 10.004, 22.911], [2.368, 10.062, 16.94], [8.028, 9.989, 19.082], [3.176, 3.201, 17.055], [10.386, 4.765, 22.42], [2.615, 8.251, 22.62], [7.859, 4.77, 22.626], [2.611, 4.752, 22.615], [9.699, 6.538, 17.066], [10.345, 3.013, 24.377], [6.39, 8.26, 24.019], [3.727, 3.004, 22.906], [4.468, 8.239, 16.071], [5.41, 8.933, 12.786], [9.376, 1.491, 14.449], [7.228, 6.539, 16.811], [4.838, 6.614, 13.75], [9.511, 6.241, 14.442], [0.648, 5.321, 16.483], [2.23, 8.57, 15.028], [8.258, 9.768, 16.928], [5.224, 2.226, 15.697], [8.816, 7.888, 15.702], [5.619, 6.784, 15.611], [0.881, 4.256, 18.289], [1.601, 8.709, 19.578], [2.007, 6.723, 17.25], [10.61, 0.668, 16.599], [5.887, 10.226, 16.455], [3.47, 5.01, 13.836], [2.94, 5.829, 12.099], [9.144, 1.348, 18.757], [4.728, 4.834, 15.661], [6.609, 0.995, 18.551]]}, "run_times": ["melt and quench of 2 cells with the learned potential PET-MAD, 64 runs (166 atoms): 3,029 to 5,940 s each on 4 vCPUs (AMD EPYC, Intel Xeon).", "r²SCAN relaxation, 128 runs (166 atoms): 300 to 3,095 s each on 16 vCPUs (AMD EPYC, Intel Xeon).", "HSE06 single point, 4 runs (166 atoms): 790 to 1,558 s each on 16 vCPUs (AMD EPYC, Intel Xeon)."]}